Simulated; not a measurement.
{"formula": "Ir7Pt", "space_group": "Fm-3m", "property": "electric field gradients and quadrupole couplings", "method": {"name": "r²SCAN", "program": "dft", "known_error": "In our tests on 74 crystals, 83 quadrupole couplings of various elements lay typically 10% from the measured ones, and within 25% four times in five, though small ones can be far off."}, "notes": ["Vzz at other sites: Pt 0 by symmetry.", "Spin–orbit coupling is left out, which can move the gradients at and beside Ir and Pt. In our tests it moved some heavy elements' by next to nothing, and Bi's in Bi₂Se₃ by over half."], "caution": "Some of these results are doubtful; see the notes after them.", "structure": {"cell": {"a": 7.71}, "sites": [["Ir", "4a", 0, 0, 0], ["Ir", "24d", 0, 0.25, 0.25], ["Pt", "4b", 0.5, 0.5, 0.5]], "relaxed_in": "r²SCAN", "starting_structure": "a calculated one from the Alexandria database"}, "values": {"sites": null}, "ground_state": {"method": "r²SCAN", "program": "dft", "energy_above_hull_meV_per_atom": 53, "magnetic_order": "none"}, "notes_on_the_results": {"notes": ["The gradients are for atoms at rest. Vzz is the tensor's principal value of largest size, in 10²¹ V/m², and η its asymmetry. C_Q is the size of eQVzz/h, for ¹⁹¹Ir, which has spin 3/2 and Q = +816 mb (Stone, IAEA, INDC(NDS)-0833, 2021). A site's number counts its element's sites in the structure's order. None is given as a value, since a gradient at Ir didn't settle.", "Ir1 has no gradient.", "The gradient at Ir2 didn't settle, since its Vzz of about −1.74 changes by 0.56 on a coarser mesh of k-points.", "At another element's site that isn't called unsure, a coarser mesh of k-points may change the gradient by up to a quarter, or by 0.04 × 10²¹ V/m² where it is small."]}, "run_times": {"this_property": ["r²SCAN single point with electric field gradients, 2 runs (8 atoms, 800 eV cutoff): 43 s (12×12×12 k-mesh) and 69 s (15×15×15 k-mesh) on 4 vCPUs (AMD EPYC)."]}}